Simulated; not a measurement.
{"formula": "IrCu3Zn", "space_group": "P2_1/m", "property": "plasma frequency and Fermi velocity", "method": {"name": "r²SCAN", "program": "The DFT code and BoltzTraP2 26.3.1", "known_error": "In our tests on 28 metals, its plasma frequencies missed the measured ones by 13% in the median and were mostly too high, most of all in the magnets Fe and FeSn, at 1.7 and 2.6 times the measured."}, "notes": ["BoltzTraP2 interpolated the bands from 3347 irreducible k-points. The sums over the Fermi surface are at 300 K, without spin–orbit coupling. The plasma frequency is Drude's, unscreened. All electrons are taken to have one mean free path λ, which isn't calculated. Correlations that make electrons heavier are left out."], "values": {"plasma_frequency_eV": 4.52, "rms_fermi_velocity_1e5_m_per_s": 5.02, "resistivity_times_mean_free_path_1e-16_ohm_m2": 12.7, "lowest_plasma_frequency_eV": 4.29, "highest_plasma_frequency_eV": 4.8, "resistivity_times_mean_free_path_along_best_axis_1e-16_ohm_m2": 11.7, "resistivity_times_mean_free_path_along_worst_axis_1e-16_ohm_m2": 14.1}, "structure": {"cell": {"a": 4.47, "b": 4.275, "c": 6.875, "beta": 107.47}, "sites": [["Ir", "2e", 0.2377, 0.25, 0.2914], ["Cu", "2e", 0.026, 0.25, 0.8944], ["Cu", "2e", 0.4246, 0.25, 0.6903], ["Cu", "2e", 0.8404, 0.25, 0.507], ["Zn", "2e", 0.6471, 0.25, 0.1031]], "relaxed_in": "r²SCAN", "starting_structure": "a calculated one from the Alexandria database"}, "ground_state": {"method": "r²SCAN", "program": "dft", "energy_above_hull_meV_per_atom": 105, "magnetic_order": "none"}, "notes_on_the_results": {"notes": ["The plasma frequency is 4.80 eV at 11° from a, 4.46 along b and 4.29 at 11° from the normal to the ab plane, with a root mean square of 4.52. On their own k-mesh, these sums have 0.39 states per eV and atom at the Fermi level.", "The resistivity times λ is 11.7 × 10⁻¹⁶ Ω m² at 13° from a, 12.5 along b and 14.1 at 13° from the normal to the ab plane, with a harmonic mean of 12.7."]}, "run_times": {"this_property": ["r²SCAN single point with band energies, 11 runs (10 atoms, 378 k-points): from 7 s (bands at 176 k-points) to 36 s (bands at 837 k-points) on 16 vCPUs, summing to 3.4 min.", "BoltzTraP2, band interpolation and Boltzmann transport, 3 runs (10 atoms, 7 bands): from 6 s (176 irreducible k-points) to 12 s (1,184 irreducible k-points) on 4 vCPUs (AMD EPYC), summing to 25 s.", "BoltzTraP2, band interpolation and Boltzmann transport (10 atoms, 7 bands, 3,347 irreducible k-points): 23 s on 32 vCPUs (AMD EPYC).", "Together these used 69 vCPU-minutes."]}}